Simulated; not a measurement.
{"formula": "K2Si2O5", "space_group": "Cc", "property": "self-trapping of a carrier as a small polaron", "of": {"carrier": "electron"}, "method": {"name": "r²SCAN supercell at one k-point, searched from several distortions in PBEsol, with the carrier's self-interaction avoided by taking its energy from an orbital of the distorted, neutral cell and its forces from a run with a twentieth of it", "program": "VASP 6.6.1, with our DFT code for the permittivities", "known_error": "In 34 cases in oxides and halides, of which only three were free holes, it agreed with measurement on whether a carrier traps itself."}, "notes": ["Only a few of the crystal's bonds and sites were distorted, so a trap elsewhere isn't ruled out.", "The remaining notes are on the crystal's structure and ground state.", "The gap in r²SCAN is typically 20 to 30% too narrow, by our tests."], "caution": "Some of these results are doubtful; see the notes after them.", "structure": {"cell": {"a": 16.445, "b": 11.258, "c": 9.958, "beta": 116.19}, "sites": [["K", "4a", 0, 0.015, 0], ["K", "4a", 0.0221, 0.2366, 0.7626], ["K", "4a", 0.0611, 0.4768, 0.9441], ["K", "4a", 0.1587, 0.2236, 0.6012], ["K", "4a", 0.3106, 0.2318, -0.0035], ["K", "4a", 0.363, 0.2413, 0.4082], ["Si", "4a", 0.1046, 0.2713, 0.2158], ["Si", "4a", 0.2007, 0.0269, 0.3541], ["Si", "4a", 0.2205, 0.4839, 0.8026], ["Si", "4a", 0.3284, 0.0175, 0.7001], ["Si", "4a", 0.3416, 0.4823, 0.6433], ["Si", "4a", 0.446, 0.2525, 0.8028], ["O", "4a", 0.0404, 0.298, 0.3023], ["O", "4a", 0.047, 0.2432, 0.0455], ["O", "4a", 0.1199, 0.058, 0.7625], ["O", "4a", 0.1614, 0.3804, 0.8191], ["O", "4a", 0.1658, 0.3915, 0.2402], ["O", "4a", 0.1791, 0.1705, 0.3202], ["O", "4a", 0.2374, 0.015, 0.5372], ["O", "4a", 0.2557, 0.4411, 0.677], ["O", "4a", 0.2907, 0.0039, 0.828], ["O", "4a", 0.3086, 0.4815, 0.4605], ["O", "4a", 0.3647, 0.1558, 0.7126], ["O", "4a", 0.3818, 0.3959, 0.22], ["O", "4a", 0.4004, 0.0818, 0.2235], ["O", "4a", 0.4155, 0.3716, 0.6954], ["O", "4a", 0.4641, 0.2762, 0.9689]], "relaxed_in": "r²SCAN", "starting_structure": "a measured one from the Crystallography Open Database"}, "values": {"trapping_energy_eV": 0.0}, "ground_state": {"method": "r²SCAN", "program": "our DFT code", "energy_above_hull_meV_per_atom": 0, "magnetic_order": "none"}, "notes_on_the_results": {"notes": ["The supercell has 54 atoms, and its images lie 10.0 Å apart. In that cell, at one mean-value k-point, away from Γ, VASP relaxed four starting distortions with PBEsol, in which none bound the electron, and then the likeliest of them with r²SCAN. In r²SCAN, at that k-point, the undistorted cell's lowest empty orbital is 55% on K, 38% on O and 7% on Si, counting only what lies within spheres about the atoms, which would miss much of it if it is s-like.", "No self-trapped electron was found. From the likeliest starting structure it spread too far to count as localised in both functionals, even when the forces that it exerts on the atoms were artificially increased. So the trapping energy is given as 0. A large polaron, wider than the cell, isn't ruled out.", "A starting distortion around a single atom was calculated for K, and for no other element. A lower state may have been missed, since the starting structures covered three of the six sites of K.", "Another form of this crystal is 4 meV per atom lower, so this one may be unstable to a distortion that this supercell can't hold."]}, "run_times": {"this_property": ["Our DFT code, r²SCAN single point (54 atoms, 12 k-points): 25 s on 16 vCPUs (Intel Xeon).", "Our DFT code, r²SCAN DFPT Γ-point phonons, permittivity and Born charges with their ground state (54 atoms, 12 k-points, further k-points of its own for the field's response): 6.5 min on 16 vCPUs (Intel Xeon).", "pydefect, finite-size charge corrections: 2 s on 4 vCPUs (Intel Xeon)."]}}